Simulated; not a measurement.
{"formula": "Sc3Rh2", "space_group": "P4/mmm", "property": "electric field gradients and quadrupole couplings", "method": {"name": "r²SCAN", "program": "dft", "known_error": "In our tests on 74 crystals, none a known magnet or with a U, 83 quadrupole couplings lay typically 10% from the measured ones, but small ones can be far off, and in four salts with nearly degenerate d orbitals Fe's Mössbauer splittings were mostly 1.6 to 3 times too large."}, "notes": ["The gradients are for atoms at rest. Vzz is the tensor's principal value of largest size. A coupling is the size of eQVzz/h, for the isotope's tabulated quadrupole moment Q (Stone, IAEA, INDC(NDS)-0833, 2021). A site's number counts its element's sites in the structure's order.", "The gradients are those of the magnetic state, whose order, uneven filling of the orbitals or slight distortion can give a site a gradient or an asymmetry that the structure's symmetry forbids. Where it makes a site's atoms differ, the largest is given. An NQR line leaves out the hyperfine field of that order, which would split it.", "The remaining notes are on the crystal's structure and ground state.", "r²SCAN can give a metal moments that are too large, or that the real one lacks, and can choose the wrong order."], "caution": "Some of these results are doubtful; see the notes after them.", "values": {"sites": {"Sc1": {"Vzz_1e21_V_per_m2": -0.14, "asymmetry": 0.0, "Vzz_axis": "along c", "isotope": "45Sc", "quadrupole_coupling_size_MHz": 0.769, "highest_NQR_line_MHz": 0.165}, "Sc2": {"Vzz_1e21_V_per_m2": 1.82, "asymmetry": 0.0, "Vzz_axis": "along c", "isotope": "45Sc", "quadrupole_coupling_size_MHz": 9.7, "highest_NQR_line_MHz": 2.08}, "Sc3": {"Vzz_1e21_V_per_m2": -0.1, "asymmetry": 0.0, "Vzz_axis": "along c", "isotope": "45Sc", "quadrupole_coupling_size_MHz": 0.506, "highest_NQR_line_MHz": 0.108}, "Sc4": {"Vzz_1e21_V_per_m2": 0.18, "asymmetry": 0.0, "Vzz_axis": "along c", "isotope": "45Sc", "quadrupole_coupling_size_MHz": 0.96, "highest_NQR_line_MHz": 0.206}, "Rh1": {"Vzz_1e21_V_per_m2": -0.4, "asymmetry": 0.0}, "Rh2": {"Vzz_1e21_V_per_m2": -0.26, "asymmetry": 0.0}}}, "structure": {"cell": {"a": 3.222, "c": 17.566}, "sites": [["Sc", "1a", 0, 0, 0], ["Sc", "1d", 0.5, 0.5, 0.5], ["Sc", "2g", 0, 0, 0.1829], ["Sc", "2g", 0, 0, 0.3644], ["Rh", "2h", 0.5, 0.5, 0.0915], ["Rh", "2h", 0.5, 0.5, 0.2755]], "relaxed_in": "r²SCAN", "starting_structure": "a calculated one from the Alexandria database"}, "ground_state": {"method": "r²SCAN", "program": "dft", "energy_above_hull_meV_per_atom": 32, "magnetic_order": "ferromagnetic", "kind_of_order_is_decided_in_this_method": false}, "notes_on_the_results": {"notes": ["At Sc1, a coarser mesh of k-points changes the gradient by 10%.", "At Sc3, a coarser mesh of k-points changes the gradient by 14%.", "At Rh1 and Rh2, a coarser mesh of k-points may change the gradient by up to a quarter, or by 0.04 × 10²¹ V/m² where it is small.", "The remaining notes are on the crystal's structure and ground state.", "The magnetic order is undecided, since the lowest states are too close to rank with confidence."]}, "run_times": {"this_property": ["r²SCAN single point with electric field gradients, 2 runs (10 atoms, spin-polarised): 39 s (1,024 k-points) and 64 s (2,166 k-points) on 16 vCPUs (AMD EPYC)."]}}